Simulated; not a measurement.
{"formula": "ZrSe3", "space_group": "P2_1/m", "property": "relaxed structure and ground state", "method": {"name": "revPBE+D3", "program": "dft", "in_general": "The crystal is relaxed with density functional theory in a plane-wave PAW code, using revPBE+D3, with spin. That is revPBE, a GGA functional, with the D3(BJ) correction for dispersion forces. DFT starts from a learned potential's guess (PET-MAD or PET-OMat) where that lies near the starting structure, and from the starting structure too where the guess goes far. A few collinear magnetic orders are tried wherever a moment survives, and the relaxation keeps the starting symmetry unless such an order lowers it. All this is at 0 K, for perfectly ordered crystals, without zero-point energy, spin–orbit coupling or a Hubbard U."}, "structure": {"cell": {"a": 5.296, "b": 3.69, "c": 9.171, "beta": 97.35}, "sites": [["Zr", "2e", 0.2139, 0.25, 0.336], ["Se", "2e", 0.0589, 0.25, 0.8337], ["Se", "2e", 0.6075, 0.25, 0.8466], ["Se", "2e", 0.7364, 0.25, 0.4424]], "relaxed_in": "revPBE+D3", "starting_structure": "a measured one from the Crystallography Open Database", "before_relaxation": {"space_group": "P2_1/m", "cell": {"a": 5.41, "b": 3.77, "c": 9.45, "beta": 97.5}, "sites": [["Zr", "2e", 0.215, 0.25, 0.343], ["Se", "2e", 0.045, 0.25, 0.825], ["Se", "2e", 0.612, 0.25, 0.831], ["Se", "2e", 0.736, 0.25, 0.447]]}}, "values": {"volume_Å3_per_atom": 22.22, "density_g_per_cm3": 6.13, "formation_energy_eV_per_atom": -1.096, "band_gap_eV": 0.0, "magnetic_order": "none"}, "measured": ["Measured at an unlisted temperature: a = 5.410 Å, b = 3.770 Å, c = 9.450 Å and β = 97.50° (Naturwissenschaften 45, 416, 1958; COD 1538873). The relaxed volume is 7.0% smaller. In the measured cell, the relaxed fractional coordinates put every atom within 0.16 Å of its measured place."], "notes_on_the_results": {"notes": ["Relaxed ZrSe₃: space group P2_1/m, 8 atoms in the primitive cell, 22.22 Å³ per atom, 6.13 g/cm³", "Neighbours: Zr has 8 Se at 2.71 to 2.82 Å. Se1 has 1 Se at 2.41 Å and 2 Zr at 2.71 Å. Se2 has 1 Se at 2.41 Å and 2 Zr at 2.74 Å. Se3 has 4 Zr (2 at 2.73, 1 at 2.81 and 1 at 2.82 Å). The shortest Zr–Zr distance is 3.69 Å.", "The strongest bonds, judged by their lengths, form layers, and the shortest contact between those is Se–Se at 3.67 Å.", "Formation energy: −1.096 eV per atom, from hcp Zr (space group P6_3/mmc) and trigonal Se (space group P3_121).", "Magnetism: no moments. No lower state came from starting with parallel spins.", "Band gap (revPBE+D3): none, as the valence and conduction bands overlap, by at least 0.28 eV. The density of states at the Fermi level, averaged over about 0.1 eV, is 0.16 per eV per atom."]}, "run_times": {"this_calculation": ["revPBE+D3 single point, 4 runs (8 atoms): from 26 s (180 k-points, light settings) to 47 s (180 k-points, spin-polarised, light settings) on 4 vCPUs (Intel Xeon), summing to 2.6 min.", "revPBE+D3 relaxation (8 atoms, 96 k-points, 12 steps): 99 s on 4 vCPUs (Intel Xeon).", "revPBE+D3 relaxation, 2 runs (8 atoms, 8 steps): 12 s (210 k-points) and 19 s (504 k-points) on 16 vCPUs (AMD EPYC).", "revPBE+D3 single point with band energies, 2 runs (8 atoms, 288 k-points): 11 s (bands at 366 k-points) and 26 s (bands at 1,173 k-points) on 16 vCPUs.", "revPBE+D3 single point with band energies, 2 runs (8 atoms, 288 k-points): 13 s (bands at 15 k-points) and 16 s (bands at 21 k-points) on 4 vCPUs (Intel Xeon).", "s-dftd3, D3 dispersion energies at several volumes (8 atoms): 1 s on 4 vCPUs (AMD EPYC).", "Together these used 37 vCPU-minutes."]}}